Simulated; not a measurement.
{"material": "PtSSe on MgPSe₃", "family": "stacked monolayers of unlike semiconductors", "design": {"first": "MgPSe3", "second": "PtSSe"}, "what": "The band offsets of one monolayer on another. The barrier for an electron is the second sheet's conduction edge less the first's, and for a hole the first's valence edge less the second's. Where a sheet's two faces are of different elements, the one named last faces the other sheet. A polar sheet's free structure may be given either way up. No sheet's stability was tested. Structures are Cartesian, in Å.", "method": "Each free sheet is relaxed in r²SCAN+rVV10 within its structure type, after a rough relaxation in PBEsol. Its band edges against the vacuum are HSE06's, with r²SCAN's shift by spin–orbit coupling. A slightly strained common cell, relaxed in r²SCAN+rVV10, adds the dipole that joining makes. It stands for a twisted or incommensurate stack, on which the spacing and binding depend. The sheets' mixing of states and screening of each other are left out, as are excitons, and an alloy is one ordered cell. All is in VASP, without spin polarisation.", "check_against_measurements": {"summary": "No barrier for electrons was scored against a measurement in this family. Five between dichalcogenides of Mo, W or Pt were missed by 0.07 eV on average (Baranowski 2017, Li 2021, Catanzaro 2023, Zhao 2024, Zhang 2025). The one that was found for another sheet, from MoS₂ into BN, is converted from two measurements for holes that disagree (Xing 2020, Huberich 2026), and the calculation is 1.3 eV under their mean. The barrier for holes failed its check, mostly through doubtful measurements that it missed by up to 2.8 eV, as from WSe₂ into SnS₂ (Zribi 2019). It was 0.4 to 0.5 eV too small into BN from three dichalcogenides (Ulstrup 2019, Sushko 2020, Magorrian 2022), and 0.4 too large from MoSe₂ into PbI₂ (Xiao 2020). From WS₂ into GaS it is 0.97 eV, against 0.58 for stoichiometric GaS and 0.92 for a sulphur-poor film (Lu 2021). The least change below is a guess from those misses. No binding energy was checked.", "properties": {"barrier for electrons": {"bar": "unchecked", "least_change_taken_as_resolved": "0.6 eV"}}, "failed": {"barrier for holes": "an error in a change of 1.12 eV, against a bar of 0.35 and 1.07 for predicting no change, mostly through three doubtful measurements among nine"}}, "caution": "Some of these results are doubtful; see the notes after them.", "first": {"name": "MgPSe3", "formula": "MgPSe3", "structure_type": "a honeycomb of cations around pairs of P, like FePS₃", "edges_against_the_facing_vacuum_eV": {"r2SCAN": {"valence": -6.243, "conduction": -3.747}, "HSE06": {"valence": -6.587, "conduction": -3.539}, "HSE06_with_spin_orbit_shift": {"valence": -6.573, "conduction": -3.535}}, "edges_in_this_cell's_zone": ["K", "K"], "gap_eV": 3.039, "least_direct_gap_eV": 3.039, "vacuum_rise_from_far_to_facing_side_eV": -0.0, "before_relaxing": {"symbols": ["Mg", "Mg", "Se", "Se", "Se", "Se", "Se", "Se", "P", "P"], "cell": [[6.404, 0.0, 0.0], [-3.202, 5.546027, 0.0], [0.0, 0.0, 17.430287]], "positions": [[0.0, 0.0, 8.74005], [3.202, 1.848676, 8.690238], [1.034246, 1.860877, 7.0], [-1.07331, 1.883431, 10.430287], [-2.107556, 3.719905, 7.0], [-1.034246, 5.533825, 10.430287], [1.07331, 5.511272, 7.0], [2.107556, 3.674797, 10.430287], [0.0, 3.697351, 7.608513], [0.0, 3.697351, 9.821775]]}, "relaxed": {"symbols": ["Mg", "Mg", "Se", "Se", "Se", "Se", "Se", "Se", "P", "P"], "cell": [[6.390194, -0.0, 0.0], [-3.195097, 5.53407, 0.0], [0.0, 0.0, 17.432024]], "positions": [[0.0, 0.0, 8.762135], [3.195097, 1.84469, 8.66989], [1.029954, 1.853547, 7.0], [5.315292, 1.879497, 10.432025], [-2.104855, 3.715331, 7.0], [2.165143, -0.008857, 10.432025], [1.074901, 5.499263, 7.0], [2.104855, 3.663429, 10.432025], [0.0, 3.68938, 7.608555], [0.0, 3.68938, 9.82347]]}}, "second": {"name": "PtSSe", "formula": "PtSeS", "structure_type": "octahedra, like CdI₂", "edges_against_the_facing_vacuum_eV": {"r2SCAN": {"valence": -5.9, "conduction": -4.115}, "HSE06": {"valence": -6.179, "conduction": -3.911}, "HSE06_with_spin_orbit_shift": {"valence": -6.042, "conduction": -3.931}}, "edges_in_this_cell's_zone": ["Γ", "0.45 Å⁻¹ from Γ"], "gap_eV": 2.111, "least_direct_gap_eV": 2.29, "vacuum_rise_from_far_to_facing_side_eV": -0.744, "before_relaxing": {"symbols": ["S", "Pt", "Se"], "cell": [[3.4463, 0.0, 0.0], [-1.72315, 2.984583, 0.0], [0.0, 0.0, 16.970596]], "positions": [[-0.0, 1.989722, 7.0], [0.0, 0.0, 8.359818], [1.72315, 0.994861, 9.970596]]}, "relaxed": {"symbols": ["S", "Pt", "Se"], "cell": [[3.606292, 0.0, 0.0], [-1.803146, 3.12314, 0.0], [0.0, 0.0, 16.576884]], "positions": [[-0.0, 2.082093, 7.0], [-0.0, 0.0, 8.224162], [1.803146, 1.041047, 9.576884]]}}, "alignment": "type I, with both carriers lowest in PtSSe", "barriers_from_first_into_second_eV": {"electron": -0.296, "hole": -0.632}, "stack": {"principal_strains": [[0.0087, 0.0087], [-0.0085, -0.0085]], "spacing_A": 3.565, "rigid_binding_meV_per_A2": 13.1, "rise_of_second_sheet_by_the_dipole_eV": 0.1, "before_relaxing": {"symbols": ["Mg", "Mg", "Se", "Se", "Se", "Se", "Se", "Se", "P", "P", "Mg", "Mg", "Se", "Se", "Se", "Se", "Se", "Se", "P", "P", "Mg", "Mg", "Se", "Se", "Se", "Se", "Se", "Se", "P", "P", "Mg", "Mg", "Se", "Se", "Se", "Se", "Se", "Se", "P", "P", "S", "Pt", "Se", "S", "Pt", "Se", "S", "Pt", "Se", "S", "Pt", "Se", "S", "Pt", "Se", "S", "Pt", "Se", "S", "Pt", "Se", "S", "Pt", "Se", "S", "Pt", "Se", "S", "Pt", "Se", "S", "Pt", "Se", "S", "Pt", "Se", "S", "Pt", "Se"], "cell": [[12.892008, 0.0, 0.0], [-6.446005, 11.164806, 0.0], [0.0, 0.0, 23.284909]], "positions": [[0.0, 0.0, 8.762135], [3.223002, 1.860801, 8.66989], [1.038949, 1.869735, 7.0], [5.361714, 1.895912, 10.432025], [-2.123238, 3.74778, 7.0], [-4.261952, 11.155872, 10.432025], [1.084288, 5.547292, 7.0], [2.123238, 3.695424, 10.432025], [-0.0, 3.721602, 7.608555], [-0.0, 3.721602, 9.82347], [-3.223002, 5.582403, 8.762135], [-1e-06, 7.443204, 8.66989], [-2.184053, 7.452138, 7.0], [2.138712, 7.478315, 10.432025], [-5.346241, 9.330183, 7.0], [-1.03895, 5.573469, 10.432025], [-2.138714, 11.129695, 7.0], [-1.099765, 9.277827, 10.432025], [-3.223003, 9.304005, 7.608555], [-3.223003, 9.304005, 9.82347], [6.446004, 0.0, 8.762135], [9.669006, 1.860801, 8.66989], [7.484953, 1.869735, 7.0], [-1.08429, 1.895912, 10.432025], [4.322766, 3.74778, 7.0], [2.184052, 11.155872, 10.432025], [7.530292, 5.547292, 7.0], [8.569242, 3.695424, 10.432025], [6.446004, 3.721602, 7.608555], [6.446004, 3.721602, 9.82347], [3.223002, 5.582403, 8.762135], [6.446003, 7.443204, 8.66989], [4.261951, 7.452138, 7.0], [-4.307292, 7.478315, 10.432025], [1.099763, 9.330183, 7.0], [5.407054, 5.573469, 10.432025], [4.30729, 11.129695, 7.0], [5.346239, 9.277827, 10.432025], [3.223001, 9.304005, 7.608555], [3.223001, 9.304005, 9.82347], [9.235236, 1.315109, 16.284909], [10.722775, 2.746494, 15.060747], [8.739389, 3.319048, 13.708025], [6.756004, 3.891602, 16.284909], [8.243543, 5.322987, 15.060747], [6.260157, 5.895541, 13.708025], [5.764311, 0.456277, 16.284909], [7.25185, 1.887662, 15.060747], [5.268464, 2.460216, 13.708025], [4.276771, 6.468096, 16.284909], [5.76431, 7.899481, 15.060747], [3.780924, 8.472035, 13.708025], [3.285079, 3.032771, 16.284909], [4.772618, 4.464156, 15.060747], [2.789232, 5.03671, 13.708025], [-4.152619, 10.762252, 16.284909], [3.780925, 1.028831, 15.060747], [1.797539, 1.601385, 13.708025], [1.797539, 9.04459, 16.284909], [3.285078, 10.475975, 15.060747], [1.301692, 11.048529, 13.708025], [0.805846, 5.609265, 16.284909], [2.293385, 7.04065, 15.060747], [0.309999, 7.613204, 13.708025], [-0.185846, 2.17394, 16.284909], [1.301693, 3.605325, 15.060747], [-0.681693, 4.177879, 13.708025], [5.268464, 9.903421, 16.284909], [0.31, 0.17, 15.060747], [11.218622, 0.742554, 13.708025], [-1.673386, 8.185758, 16.284909], [-0.185847, 9.617144, 15.060747], [-2.169233, 10.189698, 13.708025], [10.226929, 4.750433, 16.284909], [-1.17754, 6.181819, 15.060747], [-3.160926, 6.754373, 13.708025], [7.747697, 7.326927, 16.284909], [-3.656772, 8.758312, 15.060747], [7.251849, 9.330866, 13.708025]]}, "relaxed": {"symbols": ["Mg", "Mg", "Se", "Se", "Se", "Se", "Se", "Se", "P", "P", "Mg", "Mg", "Se", "Se", "Se", "Se", "Se", "Se", "P", "P", "Mg", "Mg", "Se", "Se", "Se", "Se", "Se", "Se", "P", "P", "Mg", "Mg", "Se", "Se", "Se", "Se", "Se", "Se", "P", "P", "S", "Pt", "Se", "S", "Pt", "Se", "S", "Pt", "Se", "S", "Pt", "Se", "S", "Pt", "Se", "S", "Pt", "Se", "S", "Pt", "Se", "S", "Pt", "Se", "S", "Pt", "Se", "S", "Pt", "Se", "S", "Pt", "Se", "S", "Pt", "Se", "S", "Pt", "Se"], "cell": [[12.892008, 0.0, 0.0], [-6.446005, 11.164806, 0.0], [0.0, 0.0, 23.60027]], "positions": [[0.000752, 0.001621, 8.746172], [3.221808, 1.857482, 8.676889], [1.034776, 1.881453, 7.003425], [5.373168, 1.896573, 10.40593], [-2.111302, 3.744836, 7.002597], [-4.256515, 11.143433, 10.432052], [1.076928, 5.538459, 7.001396], [2.109021, 3.698103, 10.425484], [-0.000564, 3.722768, 7.602375], [-0.000615, 3.723441, 9.818728], [-3.220522, 5.587242, 8.745059], [-0.000848, 7.439449, 8.677225], [-2.188327, 7.463768, 7.001415], [2.14854, 7.486734, 10.428352], [-5.334202, 9.328151, 7.003257], [-1.037151, 5.566727, 10.423362], [-2.147128, 11.120115, 7.001813], [-1.107897, 9.276683, 10.422193], [-3.222754, 9.30411, 7.602192], [-3.22246, 9.304327, 9.819773], [6.447759, 0.001458, 8.744757], [9.668805, 1.856959, 8.67644], [7.482084, 1.88137, 7.000138], [-1.074748, 1.908855, 10.430303], [4.332739, 3.744641, 7.0], [2.193866, 11.144564, 10.417119], [7.521715, 5.538786, 7.001273], [8.554737, 3.704433, 10.409152], [6.444622, 3.721435, 7.597099], [6.443461, 3.720843, 9.809585], [3.222591, 5.583593, 8.745203], [6.445278, 7.440754, 8.676814], [4.258757, 7.463075, 7.00149], [-4.30256, 7.489115, 10.422392], [1.112312, 9.327369, 7.003274], [5.400887, 5.556657, 10.415432], [4.299916, 11.120194, 7.001831], [5.337364, 9.282443, 10.428475], [3.223947, 9.303115, 7.601786], [3.226519, 9.30216, 9.81809], [9.236457, 1.314015, 16.599779], [10.725801, 2.743353, 15.3611], [8.741884, 3.315184, 13.999886], [6.755652, 3.894805, 16.60027], [8.245245, 5.323536, 15.363397], [6.265533, 5.897902, 13.992428], [5.759695, 0.453617, 16.599917], [7.250467, 1.887552, 15.367094], [5.268209, 2.467023, 13.997041], [4.273912, 6.472498, 16.597567], [5.764027, 7.902004, 15.358285], [3.778261, 8.471924, 13.984633], [3.285948, 3.035375, 16.598503], [4.772649, 4.467616, 15.362806], [2.791053, 5.040649, 13.983501], [-4.153893, 10.761919, 16.595007], [3.778574, 1.029806, 15.359141], [1.795863, 1.604323, 13.982344], [1.796633, 9.043908, 16.597823], [3.283737, 10.47597, 15.358403], [1.294938, 11.049345, 13.991683], [0.807012, 5.609775, 16.598017], [2.292061, 7.041913, 15.357172], [0.308582, 7.612111, 13.980721], [-0.181625, 2.169871, 16.597203], [1.302942, 3.605431, 15.357768], [-0.678756, 4.173454, 13.985472], [5.265709, 9.905874, 16.595771], [0.310631, 0.168699, 15.354956], [11.21579, 0.737923, 13.983901], [-1.673485, 8.183782, 16.594964], [-0.18791, 9.616434, 15.35823], [-2.171329, 10.1926, 13.985461], [-2.661922, 4.748126, 16.597921], [-1.175728, 6.180019, 15.357286], [-3.155681, 6.750739, 13.985736], [7.746358, 7.329806, 16.597346], [-3.656533, 8.757974, 15.355588], [7.252553, 9.329696, 13.980303]]}}, "notes_on_the_results": {"warnings": ["One barrier is too near zero for this method to settle the type of alignment."]}, "run_times": ["r²SCAN+rVV10 relaxation of a free sheet in VASP, on 5×5 k-points (10 atoms): 981 s on 16 vCPUs (AMD EPYC).", "r²SCAN and HSE06 bands of a free sheet in VASP, on 6×6 k-points (10 atoms): 376 s on 60 vCPUs (AMD EPYC).", "r²SCAN bands of a free sheet with spin–orbit coupling in VASP, on 6×6 k-points (10 atoms): 113 s on 60 vCPUs (AMD EPYC).", "r²SCAN+rVV10 relaxation of a free sheet in VASP, on 9×9 k-points (3 atoms): 334 s on 16 vCPUs (Intel Xeon).", "r²SCAN and HSE06 bands of a free sheet in VASP, on 18×18 k-points (3 atoms): 274 s on 16 vCPUs (AMD EPYC).", "r²SCAN bands of a free sheet with spin–orbit coupling in VASP, on 36×36 k-points (3 atoms): 374 s on 16 vCPUs (Intel Xeon).", "r²SCAN+rVV10 search for the stack's spacing in VASP, on 2×2 k-points (79 atoms): 1,701 s on 60 vCPUs (Intel Xeon).", "r²SCAN+rVV10 relaxation of the stack in VASP, on 2×2 k-points (79 atoms): 1,320 s on 60 vCPUs (Intel Xeon).", "r²SCAN+rVV10 energy and dipole of the stack in VASP, on 2×2 k-points (79 atoms): 391 s on 60 vCPUs (Intel Xeon).", "r²SCAN+rVV10 energy and dipole of the stack's lower sheet in VASP, on 2×2 k-points (40 atoms): 375 s on 60 vCPUs (Intel Xeon).", "r²SCAN+rVV10 energy and dipole of the stack's upper sheet in VASP, on 2×2 k-points (39 atoms): 300 s on 60 vCPUs (Intel Xeon)."]}